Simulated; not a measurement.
{"formula": "Cd3(BO3)2", "space_group": "Pnnm", "property": "refractive index and optical absorption", "method": {"name": "r²SCAN by independent particles, moved to HSE06's gap, without excitons, local fields, phonons or spin–orbit coupling", "program": "dft", "known_error": "In our tests on 54 crystals with direct gaps over 1.2 eV, it missed the refractive index measured below the gap by 3% on average, while Abbe numbers were about a quarter too high, and absorption near the edge was often only half the measured."}, "notes": ["The onsets share the error of HSE06's gap. In our tests on 31 oxides and halides of Zn, Cd, Ga, In, Ge, Sn or Sb, HSE06's gap was nearly always narrower than the measured one, by 0.55 eV on average.", "The remaining notes are on the crystal's structure and ground state.", "The gap of an oxide of Zn, Cd, In or tetravalent Sn in r²SCAN is often half the real one."], "structure": {"cell": {"a": 4.789, "b": 5.994, "c": 9.033}, "sites": [["Cd", "2a", 0, 0, 0], ["Cd", "4f", 0, 0.5, 0.1886], ["B", "4g", 0.4655, 0.2594, 0], ["O", "4g", 0.2576, 0.6803, 0], ["O", "8h", 0.1793, 0.7179, 0.3692]], "relaxed_in": "r²SCAN", "starting_structure": "a measured one from the Crystallography Open Database"}, "values": {"refractive_index_at_long_wavelengths": 1.82, "electronic_permittivity": 3.32, "refractive_index_at_589_nm": 1.85, "refractive_index_at_589_nm_by_polarisation": {"along a": 1.86, "along b": 1.83, "along c": 1.85}, "birefringence_at_long_wavelengths": 0.025, "birefringence_at_589_nm": 0.027, "abbe_number": 43, "onset_of_direct_absorption_at_1_per_μm_eV": 4.54, "onset_above_band_gap_eV": 1.31, "onset_of_direct_absorption_at_10_per_μm_eV": 5.69, "direct_absorption_at_589_nm_per_μm": 0, "efficiency_of_an_ideal_solar_cell_0.5_μm_thick_by_direct_absorption_percent": 0.0}, "ground_state": {"method": "r²SCAN", "program": "dft", "energy_above_hull_meV_per_atom": 0, "magnetic_order": "none"}, "notes_on_the_results": {"notes": ["Every transition is moved up by 1.12 eV, which makes the least direct gap 3.23 eV, as in HSE06. That is also its band gap.", "The transition across r²SCAN's least direct gap, at Γ, is forbidden or nearly so: its Kane energy 2|p|²/m is under 0.01 eV. The first transition at that point whose mean Kane energy is 1 eV or more lies 1.29 eV higher.", "Direct absorption that is under 1 per μm, but can still matter in a thick piece, begins at the least direct gap of 3.23 eV.", "Some polarisation reaches 1 per μm at 4.53 eV, and at 4.81 eV all of them do, a spread of 0.29 eV. By axis, it is first reached at 4.56 eV along a, 4.81 eV along b and 4.53 eV along c."]}, "run_times": {"this_property": ["HSE06 single point with band energies (22 atoms, 54 k-points, bands at 4 k-points): 28 s on 16 vCPUs (AMD EPYC).", "r²SCAN single point with independent-particle optics, 2 runs (22 atoms, 72 k-points): 22 s (1 k-point for the optics, 31 empty bands) and 9.3 min (60 empty bands) on 4 vCPUs (AMD EPYC).", "Together these used 46 vCPU-minutes."]}}